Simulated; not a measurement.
{"formula": "C17H14ClNO2", "space_group": "P-1", "property": "effective masses", "method": {"name": "r²SCAN+rVV10 without spin–orbit coupling or phonons, as the bare bands' conductivity masses, averaged over each edge's carriers at 300 K", "program": "The DFT code and BoltzTraP2 26.3.1"}, "notes": ["A carrier's mass is the harmonic mean over directions.", "The distance to the next band is the least at one k-point, among the states within 0.1 eV of the edge.", "A density-of-states mass gives the effective density of states at 300 K, and can lie under the conductivity mass where a band isn't parabolic.", "Values are capped at 50 mₑ. A heavier mass is only rough, and the interpolation's noise can make it far too light.", "Coordinates of k are in the reciprocal axes of the conventional cell.", "The remaining notes are on the crystal's structure and ground state.", "In a crystal of molecules, the gap in r²SCAN+rVV10 was typically 35 to 45% narrower than by G₀W₀ in our tests."], "structure": {"cell": {"a": 5.795, "b": 6.916, "c": 17.184, "alpha": 93.9, "beta": 98.11, "gamma": 95.2}, "sites": [["C", "2i", 0.0095, 0.222, 0.2892], ["C", "2i", 0.0728, 0.7704, 0.7904], ["C", "2i", 0.0798, 0.3006, 0.1605], ["C", "2i", 0.076, 0.2842, 0.7215], ["C", "2i", 0.1007, 0.2471, 0.5744], ["C", "2i", 0.1511, 0.7327, 0.453], ["C", "2i", 0.1795, 0.2358, 0.6572], ["C", "2i", 0.2322, 0.2443, 0.7891], ["C", "2i", 0.2294, 0.257, 0.8707], ["C", "2i", 0.242, 0.2853, 0.3196], ["C", "2i", 0.31, 0.3708, 0.1896], ["C", "2i", 0.3429, 0.2651, 0.4034], ["C", "2i", 0.3891, 0.3629, 0.2693], ["C", "2i", 0.3885, 0.8916, 0.1936], ["C", "2i", 0.3959, 0.8789, 0.1128], ["C", "2i", 0.4167, 0.1953, 0.9188], ["C", "2i", 0.424, 0.1715, 0.7596], ["H", "2i", 0.09, 0.6565, 0.2794], ["H", "2i", 0.108, 0.8351, 0.6721], ["H", "2i", 0.0846, 0.3131, 0.8953], ["H", "2i", 0.1677, 0.6108, 0.4898], ["H", "2i", 0.2298, 0.8641, 0.4895], ["H", "2i", 0.2523, 0.8221, 0.8145], ["H", "2i", 0.2504, 0.7134, 0.4043], ["H", "2i", 0.2451, 0.9499, 0.2183], ["H", "2i", 0.2542, 0.9293, 0.0737], ["H", "2i", 0.4253, 0.4294, 0.1505], ["H", "2i", 0.4182, 0.2033, 0.9821], ["H", "2i", 0.4383, 0.1351, 0.4075], ["H", "2i", 0.4655, 0.3926, 0.4267], ["H", "2i", 0.4304, 0.5842, 0.7076], ["O", "2i", 0.1577, 0.2474, 0.4499], ["O", "2i", 0.3939, 0.1679, 0.6792], ["N", "2i", 0.2576, 0.237, 0.5281], ["Cl", "2i", 0.0192, 0.7016, 0.9399]], "relaxed_in": "r²SCAN+rVV10", "starting_structure": "a measured one from the Crystallography Open Database"}, "values": {"electron_mass_mₑ": 4.2, "electron_masses_by_direction_mₑ": {"at 6° from a": 1.7, "along b": 7.4, "normal to the ab plane": "over 50"}, "electron_density_of_states_mass_mₑ": 4.1, "effective_density_of_conduction_states_at_300_K_per_cm3": 2e+20, "conduction_bottom_at": "zone-boundary point k = (0, 0, 0.5)", "distance_to_the_next_conduction_band_eV": 0.1, "hole_mass_mₑ": 31, "hole_masses_by_direction_mₑ": {"at 19° from the normal to the ac plane": 17, "at 17° from a": 44, "at 7° from the normal to the ab plane": "over 50"}, "hole_density_of_states_mass_mₑ": 9.3, "effective_density_of_valence_states_at_300_K_per_cm3": 7.1e+20, "valence_top_at": "zone-boundary point k = (0.5, 0, 0)", "distance_to_the_next_valence_band_eV": 0.01}, "ground_state": {"method": "r²SCAN+rVV10", "program": "dft", "energy_above_hull_meV_per_atom": 291, "magnetic_order": "none"}, "notes_on_the_results": {"notes": ["Electrons, whose edge lies at the zone-boundary point k = (0, 0, 0.5): 1.73 mₑ at 6° from a, 7.37 along b and 2400 normal to the ab plane, with a harmonic mean of 4.21. Their density-of-states mass, with all bands and valleys, is 4.05 mₑ. At the edge's own wavevector, the next band lies 0.33 eV higher. Among the states within 0.1 eV of the edge, that vertical distance falls to about 0.10 eV.", "Holes, whose edge lies at the zone-boundary point k = (0.5, 0, 0): 16.8 mₑ at 19° from the normal to the ac plane, 44.0 at 17° from a and 71 at 7° from the normal to the ab plane, with a harmonic mean of 31.1. Their density-of-states mass, with all bands and valleys, is 9.30 mₑ. At the edge's own wavevector, the next band lies 0.12 eV lower. Among the states within 0.1 eV of the edge, that vertical distance falls to about 0.01 eV."], "on_the_method": {"known_error": "We have no test on crystals of molecules or on bands as narrow as its electrons' and holes', whose masses depend strongly on the functional, and whose real carriers often hop as small polarons."}}, "run_times": {"this_property": ["r²SCAN+rVV10 single point with band energies, 4 runs (70 atoms, 16 k-points): from 18 s (bands at 43 k-points) to 59 s (bands at 320 k-points) on 16 vCPUs (AMD EPYC), summing to 3.0 min.", "BoltzTraP2, band interpolation and Boltzmann transport (70 atoms, 4 bands, 195 irreducible k-points): 2 s on 4 vCPUs (AMD EPYC).", "Together these used 48 vCPU-minutes."]}}